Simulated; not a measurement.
{"subject": "A step of wet etching: the Ge–Si bond of GeH₂(SiH₃)–SiH₃, attacked in water by water, with 2 further water molecules", "context": "The cluster is a free molecule that stands for one site of SiGe, with no lattice to hold it. The etchant is met in rinses and every aqueous bath. Clusters and etchants are crossed systematically, so this needn't be a workable etch, and one step's rate isn't a film's etch rate.", "cluster_smiles": "[SiH3][GeH2:1][SiH3:2]", "etchant_smiles": "[OH2:3]", "numbered_atoms": "1 is the centre, 2 leaves it, and 3 or an atom like it attacks. Protons on N, O, S and halogens are free to move, so the names are of the starting forms.", "total_charge": 0, "method": {"search": "A learned potential (OrbMol-v2), with a correction for the solvent that we fitted to DFT, searched at random for the complexes, intermediates and saddles, with protons passing directly or by way of the other molecules. It kept only paths on which the named etchant breaks the named bond, though a water may bind the centre too, and which leave the cluster's other bonds whole. So an attack by another of the molecules, on another bond or on a capping group may be faster. Most of that search ran on a quicker network that we taught to copy the potential, which then refined the lowest. All structures are closed shells, so no path by way of radicals, or of the solid's own electrons and holes, was searched.", "structures_and_vibrations": "B3LYP-D4 in PySCF, in a C-PCM continuum of water with SMD's radii (but at least 2 Å for metals), then converged the lowest candidates, followed each saddle downhill to both its ends by relaxations in short steps, and gave the vibrations, by differences of its forces. Its basis is def2-SVP on H to F, and def2-TZVP on heavier atoms without the main groups' f functions, with diffuse functions on N, chalcogens and halogens. Every structure, vibration and energy here is from DFT or beyond. ", "energies": "Final energies are single points by PySCF, in the def2-TZVPD basis with density fitting, in SMD's continuum of water at 25 °C, with SMD18's radii for Br and I and at least 2 Å for each metal. Elements past Kr have def2's scalar-relativistic core potentials, and there is no other relativity, no spin–orbit coupling and no counterpoise correction. The second continuum is C-PCM, with 1.2 times the van der Waals radii (1.32 Å for H, and at least 2.4 Å for metals) and no surface tensions. The values in a vacuum are on the same structures. There most ions with two or more negative charges don't bind their last electrons, which only the basis holds in. CCSD(T) is a composite estimate of its basis limit in a vacuum, with ωB97M-V's solvation energy added: Hartree–Fock in quadruple zeta, MP2's correlation extrapolated from triple and quadruple zeta (both by PySCF), and Psi4's DLPNO-CCSD(T) less its local MP2 in triple zeta, with its normal cut-offs, but for a tight one on pairs and looser ones on triples. The bases are jun-cc-pV(n+d)Z for H, B to F and Al to Cl, cc-pwCVnZ for the d block, and aug-cc-pwCVnZ less its highest diffuse shell for the heavier p block, with core potentials from Cu on. The d block's outer cores and the heavier p block's d shells are correlated, and other cores are frozen. On 14 small reactions of ours, the local approximation was 0.014 eV (0.6% of their mean size) from canonical CCSD(T) on average, and at most 0.04 eV (3%), and bound every complex a little too weakly.", "charges_and_bond_orders": "Charges, Wiberg's bond orders (both in intrinsic atomic orbitals) and frontier levels are ωB97M-V's in SMD. Atoms are numbered by their lines in that point's own structure, and angles are in degrees.", "free_energies": "A free energy adds to each method's energy the zero-point and thermal terms of a rigid rotor and harmonic oscillator, with Grimme's free-rotor entropy for soft modes, at 1 mol/L. Each state is the lowest arrangement that was found for it, with no symmetry number or entropy of conformers, so values are for one bond. Changes of conformer and of hydrogen bonds, the moves of protons away from an intermediate's centre or within the reactants' and products' complexes, and a metal's uptake of water are all taken to be fast.", "barriers_and_rates": "The barrier is the largest rise in free energy along the path, from the separate reactants, their complex, or any intermediate that is reached before that rise's top. B3LYP-D4, with estimated thermal terms, judges which minima off the path are so reached. But where such a minimum seemed deep enough to raise the barrier, and its way in lay within about 30 kJ/mol of that top, ωB97M-V at 25 °C settles it for all methods. Every method's barrier is along the path that is lowest by ωB97M-V, which needn't be its own lowest. Rates are Eyring's, with no tunnelling or recrossing. The continuum is that of pure water at 25 °C at every temperature, which is a rough stand-in for a hot or concentrated bath, and its own entropy is counted in the energy. Bringing molecules together costs a gas's entropy here, so a barrier from the separate reactants probably grows too fast with temperature, by roughly 15 kJ/mol in 100 K, and these rates give no reliable activation energy."}, "known_errors": "These calculations missed their check against measurements, in every method. On 31 measured rates of molecules in water, ωB97M-V's barriers are 13 kJ/mol (17%) off on average, which is over a hundredfold in rate. It orders 49 of 53 clearly different pairs of molecules' rates rightly, but its differences are about as far off as the measured ones are large. Against 19 etch rates of Si, Ge and their compounds, each taken as one site's barrier, it's 27 kJ/mol (30%) off, and orders only 16 of 21 clear pairs rightly, so it doesn't predict selectivities. Its 22 activation energies are 30 kJ/mol (51%) too low on average. No molecule tested an oxidation, fluoride's attack on Si, or any bond of Si or Ge but Si–O, and nothing tested HfO₂, ZrO₂, a low-k film or any III–V compound but AlN. For bonds of Ge, ωB97M-V rightly makes SiGe slower than Si in TMAH, but with a barrier 40 kJ/mol (46%) too high. That of Ge in H₂O₂ is 57 (83%) too high, which wrongly makes it slower than Si there, though it really etches far faster. In our own tests, three new searches in place of the one, with an earlier and less thorough way of following them up, moved 102 barriers by 4 kJ/mol (6%) on average, 13 of them by over 10, and by at most 26. Converging and vibrating the structures again in a triple-zeta basis on every atom moved 21 smaller cases' barriers by 1.2 kJ/mol (1.4%) on average, and by at most 4. The forces leave out the grid's response. Adding it, on a finer grid, moved 34 structures' free energies by 0.3 kJ/mol on average (0.4% of a typical barrier), and by at most 3.", "separate_reactants": {"about": "The zero of every level is the cluster alone at 1 mol/L, and the etchant together with its waters at 18.4 mol/L, which is pure water's 55.3 shared among such clusters, each in the continuum.", "cluster": {"centre": "Ge2", "centre's_charge": 0.05, "centre's_neighbours": [{"atoms": "Ge2–Si3", "group": "SiH₃, which leaves", "length_ang": 2.391, "bond_order": 1.0, "charge": 0.44}, {"atoms": "Ge2–Si1", "group": "SiH₃", "length_ang": 2.391, "bond_order": 1.0, "charge": 0.44, "angle_from_the_leaving_atom": 111}, {"atoms": "Ge2–H7", "group": "H", "length_ang": 1.545, "bond_order": 0.97, "charge": -0.07, "angle_from_the_leaving_atom": 109}, {"atoms": "Ge2–H8", "group": "H", "length_ang": 1.545, "bond_order": 0.97, "charge": -0.07, "angle_from_the_leaving_atom": 109}], "highest_filled_eV": -9.633, "lowest_empty_eV": 1.108}, "etchant_with_its_waters": {"molecules": "3 H₂O", "highest_filled_eV": -11.383}}, "mechanism": "direct: no adduct of the new group was found to lie on the path", "lowest_path_found": [{"point": "the reactants' complex", "molecules": "GeSi₂H₈ + 3 H₂O", "free_energy_at_25_C_kJ_per_mol": {"ωB97M-V": 24.3, "PBE0-D3(BJ)": 21.9, "r²SCAN-D4": 23.8, "LC-ωPBE-D3(BJ)": 23.1, "CCSD(T)": 26.4, "ωB97M-V in C-PCM": 36.1}, "energy_without_thermal_terms_by_ωB97M-V_kJ_per_mol": -19.8, "centre": "Ge2", "centre's_charge": 0.05, "centre's_neighbours": [{"atoms": "Ge2–Si3", "group": "SiH₃, which leaves", "length_ang": 2.391, "bond_order": 1.0, "charge": 0.43}, {"atoms": "Ge2–Si1", "group": "SiH₃", "length_ang": 2.392, "bond_order": 1.0, "charge": 0.44, "angle_from_the_leaving_atom": 111}, {"atoms": "Ge2–H10", "group": "H", "length_ang": 1.546, "bond_order": 0.96, "charge": -0.07, "angle_from_the_leaving_atom": 110}, {"atoms": "Ge2–H11", "group": "H", "length_ang": 1.545, "bond_order": 0.97, "charge": -0.07, "angle_from_the_leaving_atom": 109}], "imaginary_modes_counted_as_real_per_cm": ["15i"]}, {"point": "saddle 1", "what": "Between the two ends of its descents, Ge2–O6 forms, Ge2–Si3 breaks and H20 moves from O6 to Si3.", "unstable_mode_per_cm": "173i", "that_mode_mostly_changes": ["Ge2–Si3", "Si3–H20"], "free_energy_at_25_C_kJ_per_mol": {"ωB97M-V": 209.7, "PBE0-D3(BJ)": 201.6, "r²SCAN-D4": 201.7, "LC-ωPBE-D3(BJ)": 224.0, "CCSD(T)": 227.9, "ωB97M-V in C-PCM": 216.2}, "energy_without_thermal_terms_by_ωB97M-V_kJ_per_mol": 162.8, "centre": "Ge2", "centre's_charge": 0.5, "centre's_neighbours": [{"atoms": "Ge2–Si3", "group": "SiH₃, which leaves", "length_ang": 3.048, "bond_order": 0.38, "charge": -0.12}, {"atoms": "Ge2–Si1", "group": "SiH₃", "length_ang": 2.38, "bond_order": 0.98, "charge": 0.43, "angle_from_the_leaving_atom": 80}, {"atoms": "Ge2–O6", "group": "OH₂", "length_ang": 2.004, "bond_order": 0.46, "charge": -0.68, "hydrogen_bonds_accepted": 0, "angle_from_the_leaving_atom": 77}, {"atoms": "Ge2–H10", "group": "H", "length_ang": 1.536, "bond_order": 0.94, "charge": -0.06, "angle_from_the_leaving_atom": 80}, {"atoms": "Ge2–H11", "group": "H", "length_ang": 1.566, "bond_order": 0.87, "charge": -0.13, "angle_from_the_leaving_atom": 163}], "other_changing_bonds": [{"atoms": "Si3–H20", "length_ang": 2.526, "bond_order": 0.06}]}, {"point": "the products' complex", "molecules": "GeSiH₆O + SiH₄ + 2 H₂O", "free_energy_at_25_C_kJ_per_mol": {"ωB97M-V": 30.3, "PBE0-D3(BJ)": 45.4, "r²SCAN-D4": 36.9, "LC-ωPBE-D3(BJ)": 37.0, "CCSD(T)": 40.4, "ωB97M-V in C-PCM": 36.6}, "energy_without_thermal_terms_by_ωB97M-V_kJ_per_mol": -7.3, "centre": "Ge2", "centre's_charge": 0.64, "centre's_neighbours": [{"atoms": "Ge2–Si3", "group": "SiH₄, which leaves", "length_ang": 4.135, "bond_order": 0, "charge": 0.57}, {"atoms": "Ge2–Si1", "group": "SiH₃", "length_ang": 2.393, "bond_order": 0.98, "charge": 0.42}, {"atoms": "Ge2–O4", "group": "OH", "length_ang": 1.843, "bond_order": 0.71, "charge": -0.83, "hydrogen_bonds_accepted": 1}, {"atoms": "Ge2–H10", "group": "H", "length_ang": 1.544, "bond_order": 0.93, "charge": -0.1}, {"atoms": "Ge2–H11", "group": "H", "length_ang": 1.541, "bond_order": 0.94, "charge": -0.09}], "imaginary_modes_counted_as_real_per_cm": ["9i"]}], "barrier": {"at_25_C_kJ_per_mol": {"ωB97M-V": 209.7, "PBE0-D3(BJ)": 201.6, "r²SCAN-D4": 201.7, "LC-ωPBE-D3(BJ)": 224.0, "CCSD(T)": 227.9, "ωB97M-V in C-PCM": 216.2}, "range_over_the_methods_kJ_per_mol": 26.3, "that_range_as_percent_of_ωB97M-V's_barrier": 13, "by_ωB97M-V_it_runs": "from the separate reactants to saddle 1", "its_parts_by_ωB97M-V_kJ_per_mol": {"energy_in_a_vacuum": 168.9, "the_continuum": -6.2, "zero_point_energy": 3.1, "thermal_enthalpy": -2.2, "minus_T_times_entropy": 46.0}, "the_same_rise_by_the_structures'_B3LYP-D4_kJ_per_mol": 215.8}, "rates": [{"celsius": 25, "barrier_by_ωB97M-V_kJ_per_mol": 209.7, "log10_of_the_rate_per_second_in_pure_water": {"ωB97M-V": -23.9, "PBE0-D3(BJ)": -22.5, "r²SCAN-D4": -22.5, "LC-ωPBE-D3(BJ)": -26.4, "CCSD(T)": -27.1, "ωB97M-V in C-PCM": -25.1}}, {"celsius": 80, "barrier_by_ωB97M-V_kJ_per_mol": 218.2, "log10_of_the_rate_per_second_in_pure_water": {"ωB97M-V": -19.4, "PBE0-D3(BJ)": -18.2, "r²SCAN-D4": -18.2, "LC-ωPBE-D3(BJ)": -21.5, "CCSD(T)": -22.1, "ωB97M-V in C-PCM": -20.4}}, {"celsius": 160, "barrier_by_ωB97M-V_kJ_per_mol": 230.5, "log10_of_the_rate_per_second_in_pure_water": {"ωB97M-V": -14.8, "PBE0-D3(BJ)": -13.9, "r²SCAN-D4": -13.9, "LC-ωPBE-D3(BJ)": -16.6, "CCSD(T)": -17.0, "ωB97M-V in C-PCM": -15.6}}], "another_path": {"mechanism": "direct: no adduct of the new group was found to lie on the path", "points": ["the reactants' complex", {"point": "saddle 2", "what": "Between the two ends of its descents, Ge2–O6 forms and Ge2–Si3 breaks.", "unstable_mode_per_cm": "94i", "that_mode_mostly_changes": ["Ge2–Si3"], "free_energy_at_25_C_kJ_per_mol": {"ωB97M-V": 211.6, "PBE0-D3(BJ)": 207.5, "r²SCAN-D4": 208.6, "LC-ωPBE-D3(BJ)": 226.6, "CCSD(T)": 230.9, "ωB97M-V in C-PCM": 216.5}, "energy_without_thermal_terms_by_ωB97M-V_kJ_per_mol": 167.1, "centre": "Ge2", "centre's_charge": 0.56, "centre's_neighbours": [{"atoms": "Ge2–Si3", "group": "SiH₃, which leaves", "length_ang": 3.209, "bond_order": 0.25, "charge": -0.2}, {"atoms": "Ge2–Si1", "group": "SiH₃", "length_ang": 2.371, "bond_order": 0.98, "charge": 0.44, "angle_from_the_leaving_atom": 76}, {"atoms": "Ge2–O6", "group": "OH₂", "length_ang": 1.956, "bond_order": 0.52, "charge": -0.68, "hydrogen_bonds_accepted": 0, "angle_from_the_leaving_atom": 75}, {"atoms": "Ge2–H10", "group": "H", "length_ang": 1.534, "bond_order": 0.95, "charge": -0.07, "angle_from_the_leaving_atom": 78}, {"atoms": "Ge2–H11", "group": "H", "length_ang": 1.567, "bond_order": 0.87, "charge": -0.14, "angle_from_the_leaving_atom": 165}]}, {"point": "intermediate 1", "what": "an intermediate with the bond broken and a new group on the centre", "molecules": "GeSiH₇O⁺ + SiH₃⁻ + 2 H₂O", "free_energy_at_25_C_kJ_per_mol": {"ωB97M-V": 189.6, "PBE0-D3(BJ)": 185.0, "r²SCAN-D4": 183.8, "LC-ωPBE-D3(BJ)": 203.0, "CCSD(T)": 207.9, "ωB97M-V in C-PCM": 201.7}, "energy_without_thermal_terms_by_ωB97M-V_kJ_per_mol": 146.0, "centre": "Ge2", "centre's_charge": 0.65, "centre's_neighbours": [{"atoms": "Ge2–Si3", "group": "SiH₃, which leaves", "length_ang": 5.103, "bond_order": 0, "charge": -0.27}, {"atoms": "Ge2–Si1", "group": "SiH₃", "length_ang": 2.396, "bond_order": 0.97, "charge": 0.44, "angle_from_the_leaving_atom": 53}, {"atoms": "Ge2–O4", "group": "OH₂", "length_ang": 1.91, "bond_order": 0.59, "charge": -0.69, "hydrogen_bonds_accepted": 0, "angle_from_the_leaving_atom": 54}, {"atoms": "Ge2–H10", "group": "H", "length_ang": 1.533, "bond_order": 0.96, "charge": -0.06, "angle_from_the_leaving_atom": 118}, {"atoms": "Ge2–H11", "group": "H", "length_ang": 1.534, "bond_order": 0.96, "charge": -0.07, "angle_from_the_leaving_atom": 126}]}, {"point": "saddle 3", "what": "Between the two ends of its descents, H16 moves from O4 to O6 and H20 moves from O6 to Si3.", "unstable_mode_per_cm": "758i", "that_mode_mostly_changes": ["O4–H16", "O6–H16"], "free_energy_at_25_C_kJ_per_mol": {"ωB97M-V": 186.2, "PBE0-D3(BJ)": 177.2, "r²SCAN-D4": 172.5, "LC-ωPBE-D3(BJ)": 195.0, "CCSD(T)": 205.4, "ωB97M-V in C-PCM": 195.4}, "energy_without_thermal_terms_by_ωB97M-V_kJ_per_mol": 152.0, "note": "By ωB97M-V, with the thermal terms, it lies under a neighbouring minimum, and so is no barrier from that side.", "centre": "Ge2", "centre's_charge": 0.65, "centre's_neighbours": [{"atoms": "Ge2–Si3", "group": "SiH₃, which leaves", "length_ang": 5.063, "bond_order": 0, "charge": -0.19}, {"atoms": "Ge2–Si1", "group": "SiH₃", "length_ang": 2.396, "bond_order": 0.97, "charge": 0.42, "angle_from_the_leaving_atom": 54}, {"atoms": "Ge2–O4", "group": "OH", "length_ang": 1.878, "bond_order": 0.65, "charge": -0.75, "hydrogen_bonds_accepted": 1, "angle_from_the_leaving_atom": 53}, {"atoms": "Ge2–H10", "group": "H", "length_ang": 1.535, "bond_order": 0.96, "charge": -0.07, "angle_from_the_leaving_atom": 118}, {"atoms": "Ge2–H11", "group": "H", "length_ang": 1.537, "bond_order": 0.96, "charge": -0.08, "angle_from_the_leaving_atom": 128}], "other_changing_bonds": [{"atoms": "Si3–H20", "length_ang": 2.094, "bond_order": 0.32}, {"atoms": "O4–H16", "length_ang": 1.209, "bond_order": 0.42}, {"atoms": "O6–H16", "length_ang": 1.208, "bond_order": 0.42}, {"atoms": "O6–H20", "length_ang": 1.075, "bond_order": 0.58}]}, "the products' complex"], "barrier_at_25_C_kJ_per_mol": {"ωB97M-V": 211.6, "PBE0-D3(BJ)": 207.5, "r²SCAN-D4": 208.6, "LC-ωPBE-D3(BJ)": 226.6, "CCSD(T)": 230.9, "ωB97M-V in C-PCM": 216.5}}, "net_reaction": {"about": "That bond's reaction with the neutral reagent, between separate molecules in the continuum with no explicit water, each at 1 mol/L but for water, which is pure. Against eight measured equilibria, ωB97M-V's net reactions are 28 kJ/mol (109%) too favourable for the four in which HF replaces a borate's OH, and 6 (47%) off on average for the rest.", "smiles": "O + [SiH3][GeH2][SiH3] >> [OH][GeH2][SiH3] + [SiH4]", "free_energy_at_25_C_kJ_per_mol": {"ωB97M-V": -3.8, "PBE0-D3(BJ)": 12.1, "r²SCAN-D4": 2.0, "LC-ωPBE-D3(BJ)": 5.4, "CCSD(T)": 4.0, "ωB97M-V in C-PCM": -3.7}, "energy_without_thermal_terms_by_ωB97M-V_kJ_per_mol": 14.4}, "other_saddles_or_held_points": {"about": "These are the structures' own B3LYP-D4 energies, with no thermal terms, above the reactants' complex. None is on the paths above.", "list": [{"between": ["the products' complex", "an intermediate with the bond broken and a new group on the centre"], "is_a_saddle": true, "energy_kJ_per_mol": 172.8, "changing_bonds_ang": ["Si–H 2.17", "O–H 1.16", "O–H 1.27", "O–H 1.05"]}, {"between": ["intermediate 1", "an adduct"], "is_a_saddle": true, "energy_kJ_per_mol": 181.8, "changing_bonds_ang": ["Ge–Si 3.84"]}, {"between": ["intermediate 1", "a side reaction's product"], "is_a_saddle": true, "energy_kJ_per_mol": 182.0, "changing_bonds_ang": ["Ge–Si 3.78", "Ge–H 3.14", "Si–H 1.53"]}]}, "starts_in_the_search": 7800, "series": ["Ge–SiH₃, with H or SiH₃ on the centre, in which what changes is the number of SiH₃ groups on the centre", "Ge(SiH₃)–SiH₃, with H or OH on the centre, in which what changes is the number of OH groups on the centre", "Ge(SiH₃)–SiH₃, with H or F on the centre, in which what changes is the number of F groups on the centre", "MH₂ with two M′H₃ groups, one of which leaves, in which what changes is the elements M and M′", "GeH₂(SiH₃)–SiH₃ with each etchant"], "structures_ang": {"the separate cluster": ["Si -1.481 -1.152 -0.720", "Ge -0.502 0.791 0.270", "Si 1.864 0.550 0.514", "H -1.223 -2.344 0.131", "H -2.951 -0.991 -0.875", "H -0.888 -1.396 -2.061", "H -0.806 2.025 -0.609", "H -1.141 1.042 1.655", "H 2.465 1.764 1.126", "H 2.170 -0.618 1.382", "H 2.494 0.328 -0.813"], "the reactants' complex": ["Si 2.911 0.925 0.242", "Ge 1.052 -0.118 1.328", "Si -0.851 1.329 1.336", "O 0.189 -0.605 -2.399", "O -2.313 -2.317 0.546", "O -2.477 -0.649 -1.670", "H 2.539 1.282 -1.153", "H 3.291 2.169 0.961", "H 4.090 0.021 0.201", "H 0.715 -1.441 0.604", "H 1.435 -0.475 2.782", "H -1.225 1.695 -0.054", "H -2.019 0.689 1.993", "H -0.519 2.576 2.075", "H 0.600 0.273 -2.357", "H 0.634 -1.111 -1.700", "H -2.379 -1.709 -0.228", "H -1.399 -2.214 0.851", "H -2.738 0.246 -1.406", "H -1.534 -0.565 -1.950"], "saddle 1": ["Si 1.365 -1.463 0.299", "Ge 0.528 0.173 -1.213", "Si -1.534 -2.031 -1.632", "O 1.588 2.054 2.083", "O -1.098 2.004 1.666", "O -1.201 1.055 -0.712", "H 2.765 -1.175 0.721", "H 1.310 -2.803 -0.335", "H 0.498 -1.440 1.502", "H 0.647 -0.015 -2.733", "H 1.198 1.556 -0.909", "H -0.687 -2.791 -2.628", "H -1.843 -3.127 -0.634", "H -2.850 -1.971 -2.383", "H 1.963 1.942 1.194", "H 1.929 1.300 2.590", "H -0.129 2.044 1.875", "H -1.417 2.918 1.733", "H -1.192 1.466 0.237", "H -1.841 0.305 -0.721"], "the products' complex": ["Si -1.460 -0.785 1.274", "Ge 0.819 -1.340 0.801", "Si -0.944 -0.582 -2.861", "O 1.294 -0.194 -0.562", "O 0.871 1.903 2.858", "O 0.886 2.396 0.114", "H -1.753 -1.138 2.687", "H -2.369 -1.548 0.383", "H -1.675 0.668 1.071", "H 1.784 -1.054 1.972", "H 1.044 -2.769 0.270", "H 0.283 -0.087 -3.528", "H -0.687 -1.889 -2.211", "H -2.004 -0.764 -3.888", "H -0.005 2.613 -0.199", "H 2.162 -0.410 -0.938", "H 0.863 2.085 1.889", "H 1.265 1.021 2.932", "H -1.419 0.401 -1.860", "H 1.047 1.471 -0.203"], "saddle 2": ["Si 2.391 -0.688 -0.289", "Ge 1.048 0.963 0.758", "Si 0.128 1.070 -2.314", "O -1.735 -1.365 -0.776", "O -1.769 -0.012 3.192", "O -0.862 0.542 0.799", "H 3.354 -1.314 0.668", "H 1.518 -1.764 -0.815", "H 3.156 -0.047 -1.384", "H 1.223 2.447 0.415", "H 1.094 0.868 2.321", "H -0.852 2.211 -2.553", "H -0.681 -0.028 -3.016", "H 1.089 1.367 -3.456", "H -1.306 -2.206 -0.545", "H -1.374 -1.136 -1.654", "H -1.203 0.314 1.726", "H -1.330 -0.790 3.574", "H -2.712 -0.244 3.175", "H -1.177 -0.189 0.173"], "intermediate 1": ["Si -0.682 -0.342 2.307", "Ge -2.064 -1.298 0.599", "Si 1.987 1.730 -0.078", "O -1.267 -0.843 -1.077", "O 1.169 -1.671 -1.223", "O -1.047 1.659 -1.341", "H -0.860 1.127 2.326", "H -1.110 -0.925 3.604", "H 0.729 -0.698 2.031", "H -3.463 -0.699 0.415", "H -2.064 -2.828 0.504", "H 2.289 1.953 1.400", "H 2.642 0.343 -0.165", "H 3.181 2.498 -0.640", "H -0.312 -1.197 -1.177", "H -1.211 0.188 -1.240", "H 1.703 -0.921 -0.884", "H 1.483 -1.815 -2.130", "H -0.996 1.950 -2.266", "H -0.107 1.791 -0.966"], "saddle 3": ["Si -0.676 -0.386 2.308", "Ge -2.069 -1.279 0.575", "Si 1.939 1.740 -0.100", "O -1.305 -0.787 -1.069", "O 1.182 -1.708 -1.219", "O -0.970 1.591 -1.338", "H -0.822 1.088 2.359", "H -1.101 -0.977 3.602", "H 0.734 -0.751 2.030", "H -3.470 -0.662 0.457", "H -2.113 -2.813 0.495", "H 2.176 2.035 1.371", "H 2.649 0.386 -0.148", "H 3.067 2.573 -0.689", "H -0.386 -1.177 -1.179", "H -1.167 0.403 -1.235", "H 1.716 -0.960 -0.886", "H 1.508 -1.864 -2.120", "H -0.909 1.822 -2.281", "H 0.017 1.727 -0.933"]}, "run_times": ["search by a learned potential (OrbMol-v2) plus a model of solvation, 3 runs (9 to 20 atoms): 19 to 946 s each on 16 vCPUs (AMD EPYC).", "convergence of saddles, with the descents to their ends, by B3LYP-D4 in C-PCM water, in PySCF, 5 runs (20 atoms): 372 to 744 s each on 8 vCPUs (AMD EPYC, Intel Xeon).", "relaxation of the lowest candidates by B3LYP-D4 in C-PCM water, in PySCF, 3 runs (20 atoms): 203 to 211 s each on 8 vCPUs (AMD EPYC, Intel Xeon).", "vibrations by B3LYP-D4 in C-PCM water, in PySCF, 6 runs (20 atoms): 282 to 411 s each on 16 vCPUs (AMD EPYC, Intel Xeon).", "relaxation of the lowest candidates by B3LYP-D4 in C-PCM water, in PySCF, 5 runs (3 to 11 atoms): 15 to 83 s each on 4 vCPUs (AMD EPYC).", "vibrations by B3LYP-D4 in C-PCM water, in PySCF, 5 runs (3 to 11 atoms): 7 to 152 s each on 4 vCPUs (AMD EPYC, Intel Xeon).", "search by a learned potential (OrbMol-v2) plus a model of solvation, 3 runs (3 to 9 atoms): 10 to 30 s each on 4 vCPUs (AMD EPYC).", "def2-TZVPD single points in PySCF, in four functionals in SMD water, and in ωB97M-V also in C-PCM and a vacuum, 11 runs (3 to 20 atoms): 18 to 418 s each on 4 vCPUs (AMD EPYC, Intel Xeon)."]}